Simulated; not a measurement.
{"formula": "Cs2RbPdO2", "space_group": "Pnnm", "property": "band gap", "method": {"name": "HSE06, without phonons or spin–orbit coupling", "program": "dft", "known_error": "In our one test on a magnet of a 4d or 5d metal HSE06's gap was about 2 eV wider than the measured one, and in 44 magnetic insulators of 3d metals it missed by 0.7 eV on average."}, "notes": ["Whether the gap is direct is judged in the zone of the magnetic cell, which is twice as large as the crystal's primitive cell and folds its bands.", "The remaining notes are on the crystal's structure and ground state.", "r²SCAN+rVV10 can choose the wrong magnetic order, or give one to a crystal that really has none."], "caution": "Some of these results are doubtful; see the notes after them.", "structure": {"cell": {"a": 6.235, "b": 11.362, "c": 4.507}, "sites": [["Cs", "4g", 0.3899, 0.2368, 0], ["Rb", "2a", 0, 0, 0], ["Pd", "2c", 0, 0.5, 0], ["O", "4g", 0.2515, 0.6016, 0]], "relaxed_in": "r²SCAN+rVV10", "starting_structure": "a calculated one from the Alexandria database"}, "values": {"band_gap_eV": 1.74, "gap_type": "indirect", "least_direct_gap_eV": 1.85, "sizes_of_the_largest_moments_within_atomic_spheres_μB": {"Pd": 0.51, "O": 0.21}}, "ground_state": {"method": "r²SCAN+rVV10", "program": "dft", "energy_above_hull_meV_per_atom": 77, "band_gap_eV": 0.26, "magnetic_order": "antiferromagnetic"}, "notes_on_the_results": {"notes": ["HSE06 can hold up moments and open a false gap in a compound of a 4d or 5d metal that is really a metal, as many ruthenates and molybdates are."]}, "run_times": {"this_property": ["HSE06 single point with band energies, 2 runs (24 atoms, 16 k-points, spin-polarised): 48 s (bands at 6 k-points) and 1.8 min (bands at 12 k-points) on 32 vCPUs."]}}